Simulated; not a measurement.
{"formula": "Sr3PbTe4", "space_group": "Pmmm", "property": "spin–orbit splittings at the band edges", "method": {"name": "r²SCAN with spin–orbit coupling", "program": "dft", "known_error": "In our tests on 11 semiconductors with no atom heavier than tellurium, r²SCAN's split-off energies were typically 5% under the measured ones (in Carrier and Wei, arXiv:cond-mat/0403409), while its gaps are usually too narrow, and its spin splittings have had only one test against measurement (Sakano et al., arXiv:1205.3005)."}, "notes": ["The bands, and so the gap, were made self-consistent with spin–orbit coupling, with no atom moved.", "The crystal has an inversion, which with time reversal keeps every level twofold, so no band's spins are split.", "Coordinates of k are in the reciprocal axes of the conventional cell.", "The remaining notes are on the crystal's structure and ground state.", "Without spin–orbit coupling, the gap in r²SCAN+rVV10 of a compound of Pb, Bi or Po can be far wider than the real one, as it is in PbTe and Bi₂Te₃.", "With spin–orbit coupling a gap in r²SCAN+rVV10 is usually too narrow, so it needn't be nearer the real one than the gap without."], "structure": {"cell": {"a": 4.687, "b": 6.623, "c": 9.388}, "sites": [["Sr", "1a", 0, 0, 0], ["Sr", "2t", 0.5, 0.5, 0.2515], ["Pb", "1c", 0, 0, 0.5], ["Te", "1e", 0, 0.5, 0], ["Te", "1g", 0, 0.5, 0.5], ["Te", "2s", 0.5, 0, 0.2538]], "relaxed_in": "r²SCAN+rVV10", "starting_structure": "a guess, made by putting other elements into another crystal's structure, and relaxing or resizing it with learned potentials"}, "values": {"r²SCAN_gap_without_the_coupling_eV": 1.98, "r²SCAN_gap_with_the_coupling_eV": 1.51, "valence_top_at": "Γ", "conduction_bottom_at": "zone-boundary point k = (0, 0.5, 0.5)", "valence_spin_splitting_meV": 0, "valence_spin_splitting_coefficient_α_eV_Å": 0, "conduction_spin_splitting_meV": 0, "conduction_spin_splitting_coefficient_α_eV_Å": 0}, "ground_state": {"method": "r²SCAN+rVV10", "program": "dft", "energy_above_hull_meV_per_atom": 12, "magnetic_order": "none"}, "notes_on_the_results": {"notes": ["Without the coupling, the conduction edge at the zone-boundary point k = (0.5, 0.5, 0) has three levels within 1.85 eV. With it, the second pair of levels there lies 1.40 eV higher than the first, and the third 2.24 eV higher. The closest fit to one threefold level has a split-off energy of 1.15 eV. That doesn't count as a value, since levels so far apart may be unrelated, and fit by chance.", "Without the coupling, the valence edge isn't a threefold level that lies clear of the other bands, so it gets no split-off energy."]}, "run_times": {"this_property": ["r²SCAN single point, 2 runs (8 atoms): 9 s (36 k-points) and 18 s (120 k-points) on 4 vCPUs (Intel Xeon).", "r²SCAN single point with band energies, 6 runs (8 atoms, 36 k-points): from 12 s (bands at 10 k-points) to 28 s (bands at 69 k-points) on 4 vCPUs (Intel Xeon), summing to 1.7 min.", "r²SCAN+SOC single point with band energies (8 atoms, 36 k-points, with a search for the band edges over many further k-points): 13 s on 16 vCPUs (Intel Xeon).", "Together these used 12 vCPU-minutes."]}}